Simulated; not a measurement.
{"material": "rock-salt MgO with 8 Zn for Mg in 16 formula units, with its cations in a quasi-random order, stress-free", "wanted": "its permittivity, soft modes and gap, as a capacitor's dielectric", "series": ["rock-salt MgO with 8 M for Mg in 16 formula units, with its cations in a quasi-random order, stress-free: M changes", "rock-salt MgO with n times 1 Zn for Mg, with its cations in a quasi-random order, stress-free: the share changes", "rock-salt MO with 8 Zn for M in 16 formula units, with its cations in a quasi-random order, stress-free: M changes"], "method": "Plane-wave PAW DFT in VASP 6.6.1 (a patched build, r10), at 0 K and without spin, in a neutral periodic cell, Mg₈Zn₈O₁₆. It has a cutoff of 600 eV, mostly the GW potentials, a correction for Pulay stress, and 16 k-points, moved a quarter of a step off Γ. Its cations' order is the one in that cell whose pair correlations are nearest to a random alloy's. The learned potential PET-MAD searched for distortions from 34 shaken starts, and PBEsol relaxed its lowest minimum. As the cell repeats, its added Zn atoms form an endless network of sites under 4 Å apart. Each functional relaxed the atoms and the lattice itself, and went on downhill wherever a vibration at Γ was unstable, alone or with a strain, whose stiffness was taken from the learned potential. So only distortions with this cell's period were tried. Force constants are by central differences: along all 93 directions in PBEsol, and along the soft and polar ones (12 in r²SCAN+rVV10 and 12 in the LDA) in the others, with PBEsol's between the rest. Optical permittivities and Born charges are by perturbation theory, which VASP doesn't have for meta-GGAs. So each permittivity that is labelled r²SCAN+rVV10 has that functional's structure and forces, but PBEsol's optical part and Born charges on that structure. For fields of 1 MV/cm, the atoms are relaxed at fixed strain under the field's forces on their zero-field Born charges, with the symmetry that the field leaves. Gaps are on a finer mesh through Γ. A hybrid's is for the r²SCAN+rVV10 structure, as PBEsol's gap there plus the hybrid's change from it on a coarse mesh. The dielectric-dependent hybrid is PBE0 with its share of exact exchange set to 1 over PBEsol's mean optical permittivity there. In r²SCAN+rVV10 the force on an atom of Zn has a numerical ripple as it crosses the real-space grid. That was measured by sliding the whole crystal rigidly, at one k-point, and taken off the force constants, though some of it remains in the structure and in the values in a field. ", "definitions": "Permittivities are relative and at fixed strain, for one domain with classical ions at 0 K, and have no part from moving walls, hopping defects or carriers. a, b and c are the conventional axes of the ideal rock-salt structure, as this cell deforms them. Where it shears them, values along a, b and c are along the three perpendicular directions that lie nearest to them. A mean is a third of the trace. A numerical range is for every force constant being 0.1 eV/Å² stiffer or softer, and a permittivity is given as over a value where a direction that carries a dipole is too flat to resolve. The permittivity between two fields is the change in electric displacement over the change in field, each applied to the relaxed cell. An axis's soft mode is the lowest transverse vibration that gives at least a tenth of the ions' permittivity along it, or else the one that gives most. Where several give about a tenth, a slight change in the forces can change which that is. A negative frequency is an imaginary one. A polar distortion is one that allows a polarisation which the ions on their ideal sites wouldn't, and may be only a dopant's off-centring. Shifts are from the nearest ideal sites, less the anions' mean shift. Their polarisation has no part from the electrons, and includes that of the atoms that move around a dopant or vacancy, which isn't ferroelectricity. Space groups hold within 0.012 Å, and coordinations are Hoppe's effective ones. A cell's framework is the bonds of the cations on Mg's sites, up to 1.3 times each one's mean length. The cell counts as its phase while it keeps most of the ideal framework's bonds, gains few others, and keeps roughly its shape, so it may be tilted, distorted, or rebuilt around a dopant.", "known_errors": ["Against measurements, where the first method is judged by marks that were set beforehand. In these checks alone, a cell with any polar distortion counts as having a 1/ε of 0, since none of the measured crystals is ferroelectric.", "1/ε of rock-salt oxides at room temperature, in r²SCAN+rVV10, PBEsol and the LDA: 4 values are off by a mean 20%, 32% and 29%, or with signs −18%, −32% and −27% (mark 20%). That passes.", "1/ε between undoped oxides or their axes, in r²SCAN+rVV10, PBEsol and the LDA: 20 changes are off by 23%, 24% and 26% of their mean size (mark 50%); the sign is right in 20, 20 and 20 of 20 (mark 80%). That passes. Scored again afterwards, with each polar cell's own permittivity: 20 changes are off by 24%, 26% and 26% of their mean size; the sign is right in 20, 19 and 20 of 20.", "1/ε with doping or alloying, in rutile, perovskites and MgO, where Al in rutile has only a sign, in r²SCAN+rVV10, PBEsol and the LDA: 7 changes are off by 132%, 122% and 136% of their mean size (mark 50%); the sign is right in 8, 5 and 7 of 10 (mark 80%). That misses. Scored again afterwards, with each polar cell's own permittivity: 7 changes are off by 62%, 72% and 63% of their mean size; the sign is right in 8, 6 and 7 of 10.", "The permittivity in a field has no check against measurements for such oxides.", "Undoped oxides' soft modes at room temperature, in r²SCAN+rVV10, PBEsol and the LDA: 11 values are off by a mean 17%, 27% and 15%, or with signs −14%, −27% and −9% (mark 15%). That misses.", "Undoped oxides' lattice constants at room temperature, in r²SCAN+rVV10, PBEsol and the LDA: 12 values are off by a mean 0.2%, 0.3% and 1.2%, or with signs −0.2%, −0.3% and −1.2% (mark 0.5%). That passes.", "Undoped oxides' optical permittivity, which for the first method is PBEsol's on its structure, in r²SCAN+rVV10, PBEsol and the LDA: 7 values are off by a mean 15%, 16% and 15%, or with signs 15%, 16% and 15% (mark 10%). That misses.", "Undoped oxides' gaps, mostly optical ones, in HSE06, the dielectric-dependent hybrid, r²SCAN+rVV10, PBEsol and the LDA: 18 values are off by a mean 8%, 6%, 29%, 42% and 40%, or with signs −2.6%, 3.0%, −29%, −42% and −40% (mark 10%); 11 changes are off by 38%, 20%, 38%, 48% and 43% of their mean size (mark 50%); the sign is right in 10, 11, 10, 9 and 10 of 11 (mark 80%). That passes.", "Measured films of about Mg₁₃Be₃O₁₆ have a permittivity of 18 (Lee and others), nearly twice MgO's, which this method misses: r²SCAN+rVV10 gives about 9.6, against MgO's 9.5.", "A finer k-mesh moved a soft mode's force constant by up to 0.1 eV/Å² in rutile, anatase and SrTiO₃, which is about 3% of a permittivity of 100, and 30% of one of 1,000. Equivalent axes can differ by as much. Four cases were repeated whole on finer meshes, which moved their gaps by under 1%.", "In the first 63 repeats in Quantum ESPRESSO, with other potentials, PBEsol's 1/ε differed by a median 3%. Soft crystals differed more: KTaO₃'s permittivity was about 330 here and 2,500 there, and BaO's 109 and 75.", "A doped cell is one arrangement, and not an average over them. So the arrangement, and the cell's shape, can decide the sign of a change, and of a trend with the share.", "The learned potential slightly favours polar forms. Of the first 135 cells that were searched again from another seed, two ended lower, by 1 and 4 meV per formula unit. "], "static_permittivity_along_a_b_c": {"r²SCAN+rVV10": [14.7, 14.6, 14.7], "PBEsol": [16.4, 16.1, 16.4], "LDA": [15.2, 14.9, 15.1]}, "mean_static_permittivity": {"r²SCAN+rVV10": 14.7, "PBEsol": 16.3, "LDA": 15.1}, "principal_static_permittivities": {"r²SCAN+rVV10": [14.3, 14.6, 15.1], "PBEsol": [15.8, 16.2, 16.9], "LDA": [14.6, 15.0, 15.6]}, "optical_permittivity_along_a_b_c": {"PBEsol on the r²SCAN+rVV10 structure": [4.12, 4.12, 4.12], "PBEsol": [4.14, 4.15, 4.14], "LDA": [4.02, 4.03, 4.02]}, "along c (the most polarisable axis in PBEsol)": {"static_permittivity's_numerical_range": {"r²SCAN+rVV10": [14.6, 14.8], "PBEsol": [16.2, 16.5], "LDA": [15.0, 15.3]}, "permittivity_between_fields_of_±1_MV_per_cm": {"r²SCAN+rVV10": 14.7, "PBEsol": 16.3, "LDA": 15.1}, "polarisation_gained_in_each_field_uC_per_cm2": {"r²SCAN+rVV10": [1.22, 1.21], "PBEsol": [1.36, 1.36], "LDA": [1.25, 1.25]}, "energy_stored_in_each_field_J_per_cm3": {"r²SCAN+rVV10": [0.6, 0.6], "PBEsol": [0.68, 0.68], "LDA": [0.63, 0.63]}}, "soft_mode_along_a_b_c_per_cm": {"r²SCAN+rVV10": [350, 376, 341], "PBEsol": [341, 358, 325], "LDA": [357, 372, 362]}, "its_share_of_the_ions'_permittivity": {"r²SCAN+rVV10": [0.15, 0.2, 0.12], "PBEsol": [0.1, 0.16, 0.12], "LDA": [0.19, 0.1, 0.15]}, "the_cell's_lowest_and_highest_optical_vibration_per_cm": {"PBEsol": [134, 541]}, "gap_eV": {"r²SCAN+rVV10": 2.74, "PBEsol": 1.97, "LDA": 2.23, "HSE06": 3.94, "dielectric-dependent hybrid": 4.6}, "dielectric-dependent_hybrid's_share_of_exact_exchange": 0.243, "space_group": {"r²SCAN+rVV10": "P1, barely polar", "PBEsol": "P1, barely polar", "LDA": "P1, barely polar"}, "a_b_c_A": {"r²SCAN+rVV10": [4.225, 4.224, 4.225], "PBEsol": [4.24, 4.238, 4.24], "LDA": [4.191, 4.189, 4.191]}, "angles_deg": {"r²SCAN+rVV10": [90.0, 90.0, 90.0], "PBEsol": [90.0, 89.9, 89.9], "LDA": [90.0, 89.9, 89.9]}, "volume_per_formula_unit_A3": {"r²SCAN+rVV10": 18.85, "PBEsol": 19.05, "LDA": 18.39}, "mean_polar_shift_of_Mg_along_a_b_c_A": {"r²SCAN+rVV10": [0.0, 0.0, 0.0], "PBEsol": [0.0, 0.0, 0.0], "LDA": [0.0, 0.0, 0.0]}, "polarisation_of_the_ions'_shifts_by_formal_charges_uC_per_cm2": {"r²SCAN+rVV10": 0.1, "PBEsol": 0.1, "LDA": 0.1}, "what_explains_them_in_r²SCAN+rVV10": {"by_element": {"Zn": {"mean_bond_A": 2.124, "shortest_bond_A": 2.106, "coordination": 6.0, "largest_shift_A": 0.01, "mean_PBEsol_born_charge_along_a_b_c_e": [2.28, 2.28, 2.28]}, "Mg": {"mean_bond_A": 2.1, "shortest_bond_A": 2.086, "coordination": 6.0, "largest_shift_A": 0.0, "mean_PBEsol_born_charge_along_a_b_c_e": [2.06, 2.06, 2.06]}, "O": {"largest_shift_A": 0.04, "mean_PBEsol_born_charge_along_a_b_c_e": [-2.17, -2.17, -2.17]}}, "framework's_bonds": {"ideal": 96, "lost": 0, "new": 0}, "valence_edge": {"over_the_mean_potential_at_the_oxygen_cores_eV": 122.64, "elements'_shares": {"O": 0.67, "Zn": 0.33}}, "conduction_edge": {"over_the_mean_potential_at_the_oxygen_cores_eV": 125.38, "elements'_shares": {"Zn": 0.48, "O": 0.42, "Mg": 0.1}}}, "changes": {"from": "rock-salt MgO, stress-free", "1000 over the mean static permittivity": {"r²SCAN+rVV10": -37.5, "PBEsol": -37.7, "LDA": -40.0, "methods_agree_on_the_sign": "yes"}, "the permittivity between fields of ±1 MV/cm along the most polarisable axis": {"r²SCAN+rVV10": 5.23, "PBEsol": 6.2, "LDA": 5.7, "methods_agree_on_the_sign": "yes"}, "the gap, in eV": {"r²SCAN+rVV10": -3.01, "PBEsol": -2.68, "LDA": -2.81, "HSE06": -2.72, "dielectric-dependent hybrid": -3.51, "methods_agree_on_the_sign": "yes"}}, "r²SCAN+rVV10_structure": {"cell_A": [[4.229, 4.225, 4.227], [4.226, 4.225, -4.224], [-4.225, 4.222, -4.227]], "fractional_positions": {"Zn": "0.2500 0.0002 0.7495; 0.0005 0.0000 0.0011; 0.9990 0.7508 0.7489; 0.9998 0.5001 0.4999; 0.2510 0.4988 0.2508; 0.7492 0.5002 0.7494; 0.5003 0.4985 0.0009; 0.7494 0.7507 0.9999", "Mg": "0.9998 0.2507 0.2496; 0.2496 0.2505 0.9997; 0.5001 0.2498 0.7501; 0.2500 0.7500 0.5003; 0.5004 0.9996 0.5004; 0.7502 0.9997 0.2501; 0.7506 0.2496 0.5005; 0.4998 0.7502 0.2494", "O": "0.9970 0.0031 0.4938; 0.0001 0.2499 0.7501; 0.0024 0.4951 0.0023; 0.5000 0.0031 0.0029; 0.2532 0.0001 0.2533; 0.5000 0.5002 0.4999; 0.0000 0.7525 0.2527; 0.2528 0.4973 0.7499; 0.2530 0.2470 0.5001; 0.5033 0.2438 0.2533; 0.7443 0.0058 0.7444; 0.4976 0.7525 0.7450; 0.2522 0.7501 0.0021; 0.7499 0.4973 0.2528; 0.7501 0.2471 0.0028; 0.7445 0.7556 0.4943"}}, "run_times": ["a search with the learned potential PET-MAD, 4 runs (8 to 32 atoms): 26 to 73 s each on 16 vCPUs (AMD EPYC, Intel Xeon).", "PBEsol relaxation in VASP, 5 runs (32 atoms): 28 to 176 s each on 32 vCPUs (AMD EPYC).", "PBEsol forces on displaced atoms in VASP, 14 runs (32 atoms): 521 to 1,118 s each on 32 vCPUs (AMD EPYC, Intel Xeon).", "r²SCAN+rVV10 relaxation in VASP, 3 runs (32 atoms): 469 to 1,081 s each on 32 vCPUs (AMD EPYC, Intel Xeon).", "PBEsol permittivity and Born charges by perturbation theory in VASP, 2 runs (32 atoms): 559 to 628 s each on 32 vCPUs (AMD EPYC).", "r²SCAN+rVV10 forces on displaced atoms in VASP, 9 runs (32 atoms): 396 to 783 s each on 32 vCPUs (AMD EPYC, Intel Xeon).", "r²SCAN+rVV10 forces on a crystal that slides across the grid in VASP, 6 runs (32 atoms): 973 to 1,346 s each on 16 vCPUs (AMD EPYC, Intel Xeon).", "LDA relaxation in VASP, 3 runs (32 atoms): 49 to 360 s each on 32 vCPUs (AMD EPYC, Intel Xeon).", "LDA forces on displaced atoms in VASP, 5 runs (32 atoms): 113 to 544 s each on 32 vCPUs (AMD EPYC).", "r²SCAN+rVV10 relaxation under constant forces in VASP, 2 runs (32 atoms): 582 to 723 s each on 32 vCPUs (AMD EPYC, Intel Xeon).", "r²SCAN+rVV10 levels on a fine mesh in VASP (32 atoms): 351 s on 32 vCPUs (AMD EPYC).", "PBEsol relaxation under constant forces in VASP, 2 runs (32 atoms): 120 to 153 s each on 32 vCPUs (AMD EPYC, Intel Xeon).", "PBEsol levels on a fine mesh in VASP, 3 runs (32 atoms): 197 to 304 s each on 32 vCPUs (AMD EPYC).", "LDA permittivity and Born charges by perturbation theory in VASP (32 atoms): 398 s on 32 vCPUs (Intel Xeon).", "LDA relaxation under constant forces in VASP, 2 runs (32 atoms): 98 to 151 s each on 32 vCPUs (AMD EPYC, Intel Xeon).", "LDA levels on a fine mesh in VASP (32 atoms): 156 s on 32 vCPUs (Intel Xeon).", "HSE06 single point in VASP, 4 runs (8 to 32 atoms): 93 to 1,035 s each on 32 vCPUs (AMD EPYC, Intel Xeon).", "dielectric-dependent hybrid single point in VASP (32 atoms): 1,004 s on 32 vCPUs (AMD EPYC).", "PBEsol relaxation in VASP, 4 runs (8 to 16 atoms): 9 to 29 s each on 16 vCPUs (AMD EPYC, Intel Xeon).", "PBEsol forces on displaced atoms in VASP (16 atoms): 86 s on 16 vCPUs (AMD EPYC).", "r²SCAN+rVV10 relaxation in VASP, 2 runs (8 to 16 atoms): 81 to 439 s each on 16 vCPUs (AMD EPYC, Intel Xeon).", "PBEsol permittivity and Born charges by perturbation theory in VASP (16 atoms): 111 s on 16 vCPUs (Intel Xeon).", "r²SCAN+rVV10 forces on displaced atoms in VASP (16 atoms): 383 s on 16 vCPUs (AMD EPYC).", "LDA relaxation in VASP, 2 runs (8 to 16 atoms): 22 to 36 s each on 16 vCPUs (AMD EPYC, Intel Xeon).", "LDA forces on displaced atoms in VASP (16 atoms): 42 s on 16 vCPUs (AMD EPYC).", "PBEsol levels on a fine mesh in VASP, 2 runs (8 to 16 atoms): 38 to 85 s each on 16 vCPUs (AMD EPYC, Intel Xeon)."]}